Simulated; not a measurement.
{"formula": "RbIn2NpCl6", "space_group": "R3", "property": "effective masses", "method": {"name": "r²SCAN+rVV10 without spin–orbit coupling or phonons, as the bare bands' conductivity masses, averaged over each edge's carriers at 300 K", "program": "The DFT code and BoltzTraP2 26.3.1"}, "notes": ["A carrier's mass is the harmonic mean over directions.", "The distance to the next band is the least at one k-point, among the states within 0.1 eV of the edge.", "A density-of-states mass is that of one band with both spins which would hold as many carriers.", "The moments are held in their order, which a real crystal may have lost at 300 K. Another order, even of nearly the same energy, can halve or double a heavy mass.", "Values are capped at 50 mₑ. A heavier mass is only rough, and the interpolation's noise can make it far too light.", "In reality an actinide's 5f bands are much changed by spin–orbit coupling and by correlation, which are left out, so the figures for any edge that is made of them are only a rough guide.", "Coordinates of k are in the reciprocal axes of the conventional cell.", "The remaining notes are on the crystal's structure and ground state.", "A partly filled 5f shell has several states in r²SCAN, and a calculation can end in one that is up to 0.1 eV per atom above the lowest, with another gap and another ranking of the magnetic orders.", "The ground state's moments on neptunium are the spins alone, without the orbital moments that spin–orbit coupling brings. The real moments on neptunium, and their order, may be quite different, or they may vanish.", "r²SCAN puts the filled 5f levels of neptunium too high and the empty ones too low, so the real gap may be much wider than r²SCAN's, as it was by 1.5 to 2 eV in our tests of three dioxides.", "r²SCAN+rVV10 can choose the wrong magnetic order, or give one to a crystal that really has none."], "caution": "Some of these results are doubtful; see the notes after them.", "values": {"electron_mass_mₑ": "over 50", "electron_masses_by_direction_mₑ": {"in the ab plane": "over 50", "along c": "over 50"}, "electron_density_of_states_mass_mₑ": 19, "effective_density_of_conduction_states_at_300_K_per_cm3": 2e+21, "conduction_bottom_at": "zone-boundary point k = (0, 0.5, 1)", "distance_to_the_next_conduction_band_of_its_spin_eV": 0.09, "distance_to_the_conduction_bottom_of_the_other_spin_eV": 0.53, "hole_mass_mₑ": "over 50", "hole_masses_by_direction_mₑ": {"in the ab plane": "over 50", "along c": "over 50"}, "hole_density_of_states_mass_mₑ": 16, "effective_density_of_valence_states_at_300_K_per_cm3": 1.6e+21, "valence_top_at": "zone-boundary point k = (0, 0, 1.5)", "distance_to_the_next_valence_band_of_its_spin_eV": 0.12, "distance_to_the_valence_top_of_the_other_spin_eV": 1.26}, "structure": {"cell": {"a": 8.022, "c": 17.423}, "sites": [["Rb", "3a", 0, 0, 0], ["In", "3a", 0, 0, 0.2456], ["In", "3a", 0, 0, 0.7622], ["Np", "3a", 0, 0, 0.5308], ["Cl", "9b", 0.0754, 0.3355, 0.1258], ["Cl", "9b", 0.088, 0.68, 0.3067]], "relaxed_in": "r²SCAN+rVV10", "starting_structure": "a calculated one from the Alexandria database"}, "ground_state": {"method": "r²SCAN+rVV10", "program": "dft", "energy_above_hull_meV_per_atom": 87, "magnetic_order": "ferromagnetic", "kind_of_order_is_decided_in_this_method": false}, "notes_on_the_results": {"notes": ["Electrons, whose edge lies at the zone-boundary point k = (0, 0.5, 1): 65 mₑ in the ab plane and 170 along c, with a harmonic mean of 82. Their density-of-states mass, that of one band with both spins which would hold as many carriers as all their valleys do, is 18.6 mₑ. At the edge's own wavevector, the next band of its spin lies 0.12 eV higher. Among the states within 0.1 eV of the edge, that vertical distance falls to about 0.09 eV. The other spin's edge lies about 0.53 eV higher.", "Holes, whose edge lies at the zone-boundary point k = (0, 0, 1.5): 410 mₑ in the ab plane and 530 along c, with a harmonic mean of 440. Their density-of-states mass, that of one band with both spins which would hold as many carriers as all their valleys do, is 16.2 mₑ. At the edge's own wavevector, the next band of its spin lies 0.16 eV lower. Among the states within 0.1 eV of the edge, that vertical distance falls to about 0.12 eV. The other spin's edge lies about 1.26 eV lower.", "The gap of these bands, 1.91 eV, is well under HSE06's, 3.56, so their edges may be other states than the real ones, or have other shapes.", "The remaining notes are on the crystal's structure and ground state.", "The crystal's relaxation moved far from the starting structure.", "The magnetic order is undecided, since the lowest states are too close to rank with confidence. The spins lie 7.4 Å or more apart and hardly couple, so they would be paramagnetic at all but the lowest temperatures."], "on_the_method": {"known_error": "We have no test on magnets or on bands as narrow as its electrons' and holes', whose masses depend strongly on the functional, and whose real carriers often hop as small polarons."}}, "run_times": {"this_property": ["r²SCAN+rVV10 single point with band energies, 5 runs (10 atoms, 162 k-points, spin-polarised): from 60 s (bands at 40 k-points) to 3.0 min (bands at 320 k-points) on 16 vCPUs (Intel Xeon), summing to 9.2 min.", "BoltzTraP2, band interpolation and Boltzmann transport (10 atoms, 7 bands, 30 irreducible k-points): 6 s on 4 vCPUs (AMD EPYC).", "Together these used 2.5 vCPU-hours."]}}